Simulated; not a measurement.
{"formula": "RuAgP", "space_group": "P4/nmm", "property": "optical response and colour of a metal", "method": {"name": "r²SCAN", "program": "dft", "known_error": "In our tests on 21 metals, its reflectance near 633 nm missed the measured one by 4 percentage points in the median, but by 19 to 28 in copper, TiN and AuAl₂, and in an earlier test by 38 in VN."}, "notes": ["The spectrum is that of independent particles, without local fields or spin–orbit coupling. The free electrons' damping isn't calculated, but taken as 0.1 eV. The transitions between bands are smeared by 0.1 eV, and their lifetimes, which would smooth peaks and dips, are left out.", "A reflectance is a flat surface's at normal incidence, and the colour is that of its mirror reflection in daylight. They and ε are means over polarisations. The film is free-standing and has that mean ε, and the sunlight is AM1.5G. The sphere is far smaller than the wavelength, and a value for a range is a mean over photon energy.", "r²SCAN puts the filled d bands of Ag too high, so any transitions from them begin too low, in a true metal by some tenths of an eV.", "The lowest plasmon is taken as the first energy at which ε₁ rises through zero with an ε₂ under 2, or under 5 if that zero is sharp. The strongest peak of energy loss can lie far higher. Over 8 eV ε₁ often grazes zero, so the plasmon can be many eV wide, and another zero could have counted. Its energy hasn't been tested against measurement."], "structure": {"origin_choice": 2, "cell": {"a": 3.989, "c": 5.909}, "sites": [["Ru", "2a", 0.75, 0.25, 0], ["Ag", "2c", 0.25, 0.25, 0.3804], ["P", "2c", 0.25, 0.25, 0.7968]], "relaxed_in": "r²SCAN", "starting_structure": "a calculated one from the Alexandria database"}, "values": {"unscreened_plasma_energy_of_free_electrons_eV": 3.31, "least_unscreened_plasma_energy_over_polarisations_eV": 2.49, "polarisation_of_plasmon_and_onset": "across c", "lowest_plasmon_eV": 19.7, "interband_onset_eV": null, "reflectance_percent": {"450 nm": 53, "550 nm": 57, "633 nm": 51, "650 nm": 50}, "permittivity_at_633_nm": {"ε1": 21, "ε2": 22}, "interband_ε2": {"0.5 eV": 3.5, "0.75 eV": 1.9, "1 eV": 6.3, "1.25 eV": 9.9, "1.5 eV": 11, "2 eV": 23, "3 eV": 12, "5 eV": 11}, "colour_CIELAB": {"L*": 79, "a*": -6, "b*": 2, "C*": 6}, "sunlight_absorbed_by_an_opaque_piece_percent": 53, "daylight_through_a_10_nm_film_percent": 16, "width_of_hyperbolic_range_eV": 0.04, "absorption_of_a_small_sphere_in_water_um2_per_um3": {"400 to 700 nm": 14, "700 to 1350 nm": 2.8}, "mean_interband_ε2_from_800_to_2500_nm": 6.5}, "ground_state": {"method": "r²SCAN", "program": "dft", "energy_above_hull_meV_per_atom": 64, "magnetic_order": "none"}, "notes_on_the_results": {"notes": ["The free electrons' plasma energy is 3.31 eV (3.6 across c and 2.5 along c). The plasmon is given for light polarised across c, where the crystal conducts best. That polarisation's ε₁ first rises through zero at 0.75 eV, but with an ε₂ of 5.8 that is too damped to count as a plasmon. The lowest zero that is sharp, or has little loss, is the plasmon at 19.70 eV. By axis, the lowest plasmons are: none under 8 eV (a zero at 0.75 eV is too damped) across c and 0.59 eV along c.", "Up to 8 eV, the mean ε₂ of the transitions between bands has local peaks of 29 at 2.2 eV, 12 at 4.9 eV and 9.3 at 7.4 eV. For light polarised across c, the ε₂ of the transitions between bands is already over 1 at 0.3 eV, the lowest energy that is looked at, so no onset is given. A clear window, in which it stays under 1 just above the plasmon, is looked for only where the plasmon lies under 5 eV.", "At 633 nm, depending on the polarisation, it reflects 50% across c and 52% along c, a contrast of 2 points.", "Between 0.5 and 5 eV, a small sphere of it in water absorbs with its most prominent peak at 0.72 eV, where its cross-section for each volume is 8.8 μm² per μm³ and ε is −2.7 + 6.0i for the polarisation that absorbs most. By 5 eV that cross-section has risen further, to 44. The sphere's plasmon needs ε₁ near −3.5 and a small ε₂.", "From 4.87 eV to 5.99 eV, ε₁ is negative for one polarisation and positive for another, and that is the widest of several such stretches. But to count as hyperbolic it has to be larger in size than ε₂ in both, and no such range is 0.05 eV wide. Within that stretch it comes nearest at 5.56 eV, where ε is −2.2 + 6.6i across c and 5.5 + 9.1i along c."]}, "run_times": {"this_property": ["r²SCAN single point with independent-particle optics (6 atoms, 640 k-points, 320-point k-mesh for the optics, 81 bands, k·p interpolation between the k-points): 40 s on 4 vCPUs (AMD EPYC)."]}}